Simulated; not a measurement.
{"formula": "EuF3", "space_group": "Pnma", "property": "relaxed structure and ground state", "method": {"name": "PBE", "program": "VASP 6.6.1", "in_general": "The crystal is relaxed with density functional theory in VASP, a plane-wave PAW code, using PBE, a GGA functional, with spin. DFT starts from a learned potential's guess (PET-MAD or PET-OMat) where that lies near the starting structure, and from the starting structure too where the guess goes far. A few collinear magnetic orders are tried wherever a moment survives, and the relaxation keeps the starting symmetry unless such an order lowers it. All this is at 0 K, for perfectly ordered crystals, without zero-point energy, spin–orbit coupling, a Hubbard U or long-range dispersion forces. VASP gives the energies, forces and stresses, and our own optimiser moves the atoms and the cell, with the stress corrected for the finite cutoff.", "caveats": ["The ground state's runs didn't search the filling of the open d or f shell, so a state of lower energy, perhaps with a gap, may have been missed."]}, "caution": "Some of these results are doubtful; see the notes after them.", "values": {"volume_Å3_per_atom": 13.22, "density_g_per_cm3": 6.56, "formation_energy_eV_per_atom": -3.614, "band_gap_eV": 0.0, "magnetic_order": "ferromagnetic", "net_spin_moment_μB_per_formula_unit": 6.0, "largest_atomic_spin_moment_μB": 5.95}, "structure": {"cell": {"a": 6.682, "b": 7.11, "c": 4.453}, "sites": [["Eu", "4c", 0.1341, 0.25, 0.0598], ["F", "4c", 0.4811, 0.25, 0.9224], ["F", "8d", 0.1637, 0.5652, 0.8901]], "relaxed_in": "PBE", "starting_structure": "a measured one from the Crystallography Open Database", "before_relaxation": {"space_group": "Pnma", "cell": {"a": 6.616, "b": 7.013, "c": 4.392}, "sites": [["Eu", "4c", 0.135, 0.25, 0.063], ["F", "4c", 0.478, 0.25, 0.924], ["F", "8d", 0.171, 0.565, 0.893]]}}, "measured": ["Measured at an unlisted temperature: a = 6.616 Å, b = 7.013 Å and c = 4.392 Å (Journal of Alloys and Compounds 347, 1, 2002; COD 1532444). The relaxed volume is 3.8% larger. In the measured cell, the relaxed fractional coordinates put every atom within 0.05 Å of its measured place."], "notes_on_the_results": {"notes": ["Relaxed EuF₃: space group Pnma, 16 atoms in the primitive cell, 13.22 Å³ per atom, 6.56 g/cm³", "Neighbours: Eu has 9 F at 2.37 to 2.52 Å. F1 has 3 Eu (1 at 2.38, 1 at 2.40 and 1 at 2.52 Å). F2 has 3 Eu (1 at 2.37 and 2 at 2.39 Å). The shortest Eu–Eu distance is 3.75 Å.", "Formation energy: −3.614 eV per atom, from bcc Eu (space group Im-3m, antiferromagnetic in PBE) and F₂ molecules.", "A moment of about 6 μB marks Eu as trivalent, or nearly so. The real trivalent ion has no moment in its ground state, since its orbital moment, which is left out here, cancels its spin. PBE also puts its one empty majority-spin 4f level at or just above the Fermi level, which closes any real gap or makes it far too narrow.", "Magnetism: ferromagnetic, with a net moment of 6.00 μB per formula unit (μ₀M = 1.322 T). The moments within atomic spheres, whose radii are about 0.4 of each atom's shortest bond and so grow with it, are Eu 5.95, F1 −0.03, F2 −0.03 μB.", "This is the lowest state found from 13 collinear starts. On the structure relaxed from parallel spins, rougher runs with fewer k-points give the states these energies in meV per Eu, by the share of Eu–Eu pairs that are opposed: parallel, 0; half at 3.75 Å, 1/4 at 4.02 Å, half at 4.33 Å, none at 4.45 Å and 1/4 at 4.47 Å, +12.3; all at 3.75 Å, all at 4.02 Å, all at 4.33 Å, none at 4.45 Å and none at 4.47 Å, +16.1; none at 3.75 Å, half at 4.02 Å, none at 4.33 Å, none at 4.45 Å and half at 4.47 Å, +18.7. With each relaxed and with the full k-points, the best other state of short period lies 16.0 meV per Eu higher. An order that turns over less often, as with two layers up and two down, or unevenly, as with one spin in four, lies closer to parallel spins, at +12.3 meV per Eu in the rougher runs, but isn't counted as the best other state. The list leaves out further states, from +20 up.", "Band gap (PBE): none, as the valence and conduction bands overlap, by at least 0.04 eV. The density of states at the Fermi level, averaged over about 0.1 eV, is 2.37 per eV per atom. Its spin polarisation is 100%, in favour of the majority spin. It is a half-metal: the minority spin has a gap of 4.90 eV, with the Fermi level 1.04 eV above the gap's lower edge. But PBE puts europium's filled 4f states too high, which often closes a gap, and makes what is said of the two spins unreliable. The electrons here nearly fill whole bands, so the real crystal may well be a semiconductor."], "on_the_method": {"caveats": ["A moment of about 6 μB marks Eu as trivalent, or nearly so. The real trivalent ion has no moment in its ground state, since its orbital moment, which is left out here, cancels its spin. PBE also puts its one empty majority-spin 4f level at or just above the Fermi level, which closes any real gap or makes it far too narrow.", "The density of states at the Fermi level, averaged over about 0.1 eV, is 2.37 per eV per atom. Its spin polarisation is 100%, in favour of the majority spin. It is a half-metal: the minority spin has a gap of 4.90 eV, with the Fermi level 1.04 eV above the gap's lower edge. But PBE puts europium's filled 4f states too high, which often closes a gap, and makes what is said of the two spins unreliable."]}}, "run_times": {"this_calculation": ["VASP, PBE single point, 18 runs (spin-polarised): from 73 s (16 atoms, 24 k-points, light settings) to 4.9 h (64 atoms, 20 k-points, light settings) on 32 vCPUs, summing to 12 h.", "The learned potential PET-OMat, finite-difference Hessian to precondition DFT's relaxation, 3 runs: from 8 s (16 atoms) to 13 s (64 atoms) on 4 vCPUs, summing to 31 s.", "VASP, PBE relaxation, 2 runs (16 atoms, spin-polarised): 8.6 min (224 k-points, 2 steps) and 19 min (120 k-points, 5 steps) on 32 vCPUs.", "VASP, PBE relaxation, unfinished (64 atoms, 32 k-points, spin-polarised): 5.0 h on 32 vCPUs (AMD EPYC).", "VASP, PBE single point, unfinished (64 atoms, 56 k-points, spin-polarised): 10 h on 32 vCPUs (AMD EPYC).", "VASP, PBE single point with band energies (16 atoms, 224 k-points, bands at 162 k-points, spin-polarised): 13 min on 32 vCPUs (AMD EPYC).", "Together these used 888 vCPU-hours."]}}